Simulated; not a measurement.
{"formula": "CsTlTiCl6", "space_group": "P312", "property": "orbital make-up of the electronic states", "method": {"name": "r²SCAN+rVV10, with Löwdin's projections of the states", "program": "our DFT code", "known_error": "In our tests on 61 crystals, our DFT code and VASP agreed within 0.05 eV on a centre and 1 point on a share nine times in ten, but another choice of orbitals often changes a share by 10 to 60% of itself, and typically moves a centre by 0.1 eV, or by 0.3 for an early metal's d and 0.7 for a metal's p."}, "notes": ["Our DFT code projects the states on free atoms' orbitals, made orthogonal by Löwdin's method, and our own script averages over energy, so counts and shares are approximate.", "A shell's centre is the mean energy of the middle 80% of its filled states, over all its element's atoms, and its marks are the means around their 10% and 90% points. Its count includes its share of the bonds, so a formally empty shell has one too.", "Energies are from the valence-band top, and states are counted down to −17 eV. A shell may have gaps between its marks, so its centre is a mean and needn't be a level. Weight in a distant band can pull a mark far out, and the centre too.", "The shares of the highest filled and the lowest empty state are means over any states that are degenerate with them. Those within 0.3 eV can differ, since a flatter band nearby can outweigh that state.", "The rest of the states lies in shells that aren't named, such as most elements' outer s, or in no orbital, as between the atoms. Most metals' empty p shells aren't projected on, so their neighbours' counts and shares take in part of that weight.", "The empty d shell of Cs isn't projected on, so the other atoms' shares take in part of that weight.", "These states are calculated without spin–orbit coupling, which would split Cs 5p and Tl 6p.", "The remaining notes are on the crystal's structure and ground state.", "The gap of a halide in r²SCAN+rVV10 is typically 25 to 35% too narrow, by our tests."], "structure": {"cell": {"a": 7.476, "c": 6.44}, "sites": [["Cs", "1a", 0, 0, 0], ["Tl", "1d", "1/3", "2/3", 0.5], ["Ti", "1f", "2/3", "1/3", 0.5], ["Cl", "6l", 0.4135, 0.0745, 0.7121]], "relaxed_in": "r²SCAN+rVV10", "starting_structure": "a calculated one from the Alexandria database"}, "values": {"filled_shells": {"Cs 5p": {"electrons_per_atom": 6.0, "centre_eV": -6.52, "lower_mark_eV": -6.5, "upper_mark_eV": -6.2}, "Tl 6s": {"electrons_per_atom": 1.9, "centre_eV": -2.75, "lower_mark_eV": -4.2, "upper_mark_eV": -0.1}, "Tl 6p": {"electrons_per_atom": 0.7, "centre_eV": null, "lower_mark_eV": null, "upper_mark_eV": -1.1}, "Ti 3d": {"electrons_per_atom": 2.4, "centre_eV": null, "lower_mark_eV": null, "upper_mark_eV": -1.8}, "Cl 3p": {"electrons_per_atom": 5.4, "centre_eV": -1.83, "lower_mark_eV": -3.2, "upper_mark_eV": -0.6}}, "shares_within_0.3_eV_of_the_valence_band_top_percent": {"Cl 3p": 64, "Tl 6s": 30, "Ti 3d": 5, "the rest": 1}, "shares_within_0.3_eV_of_the_conduction_band_bottom_percent": {"Ti 3d": 80, "Cl 3p": 16, "Tl 6p": 1, "Tl 6s": 1, "the rest": 2}, "shares_of_the_highest_filled_state_percent": {"Cl 3p": 65, "Tl 6s": 29, "Ti 3d": 5, "the rest": 1}, "shares_of_the_lowest_empty_state_percent": {"Ti 3d": 82, "Cl 3p": 13, "Tl 6p": 3, "the rest": 2}}, "ground_state": {"method": "r²SCAN+rVV10", "program": "our DFT code", "energy_above_hull_meV_per_atom": 112, "magnetic_order": "none"}, "notes_on_the_results": {"notes": ["Part of Tl 6p lies far down, among the s bands, which pull its lower mark down to −14.2 eV, and can pull its centre too, which comes out at −4.86 eV, so neither is given as a value.", "Part of Ti 3d lies far down, among the s bands, which pull its lower mark down to −8.1 eV, and can pull its centre too, which comes out at −2.83 eV, so neither is given as a value.", "The highest energy at which Cs 5p holds most of the states is −6.46 eV, and the next band begins 2.10 eV above that."]}, "run_times": {"this_property": ["Our DFT code, r²SCAN+rVV10 single point with density of states (9 atoms, 4×4×4 k-mesh, 9×9×9 k-mesh for the density of states): 26 s on 16 vCPUs (Intel Xeon)."]}}